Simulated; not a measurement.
{"formula": "Cr3Ti4(PO4)6", "space_group": "P-1", "property": "orbital make-up of the electronic states", "method": {"name": "r²SCAN+U (U = 1 eV on Cr and 1.4 eV on Ti), with Löwdin's projections of the states", "program": "our DFT code", "known_error": "In our tests on eleven compounds of Cr to Ni, VASP's U, which acts on other orbitals than our DFT code's, gave the d states 1 to 9 points more of the valence edge, in one made the lowest empty state another band's, and moved the d states' centre up by up to 0.4 eV and the anion's p down by up to 0.6 in the five where those were compared, while another choice of orbitals often changes a share by 10 to 60% of itself."}, "notes": ["Our DFT code projects the states on free atoms' orbitals, made orthogonal by Löwdin's method, and our own script averages over energy, so counts and shares are approximate.", "A shell's centre is the mean energy of the middle 80% of its filled states, over all its element's atoms, and its marks are the means around their 10% and 90% points. Its count includes its share of the bonds, so a formally empty shell has one too.", "What a shell has below the lowest energy that is counted, as in the 2s bands of N, O and F, is left out, so its count can be short.", "Energies are from the valence-band top, and states are counted down to −12 eV. A shell may have gaps between its marks, so its centre is a mean and needn't be a level. Weight in a distant band can pull a mark far out, and the centre too.", "The U lowers the filled states of the shell that it acts on and raises the empty ones, so these figures depend on its size.", "The shares of the highest filled and the lowest empty state are means over any states that are degenerate with them. Those within 0.3 eV can differ, since a flatter band nearby can outweigh that state.", "The rest of the states lies in shells that aren't named, such as most elements' outer s, or in no orbital, as between the atoms. Most metals' empty p shells aren't projected on, so their neighbours' counts and shares take in part of that weight.", "The remaining notes are on the crystal's structure and ground state.", "In our tests on oxides, the gap in r²SCAN with a U missed measured ones by 0.5 eV on average, and was about as often too wide as too narrow.", "r²SCAN+U can choose the wrong magnetic order, or give one to a crystal that really has none."], "caution": "The crystal's structure or ground state is in some doubt; see the notes after the results.", "structure": {"cell": {"a": 6.38, "b": 8.105, "c": 9.475, "alpha": 105.95, "beta": 106.82, "gamma": 101.64}, "sites": [["Cr", "1a", 0, 0, 0], ["Cr", "2i", 0.2589, 0.8023, 0.2663], ["Ti", "2i", 0.0365, 0.7079, 0.5176], ["Ti", "2i", 0.3887, 0.4584, 0.1202], ["P", "2i", 0.1012, 0.5997, 0.84], ["P", "2i", 0.2259, 0.1412, 0.7698], ["P", "2i", 0.4107, 0.2412, 0.3784], ["O", "2i", 0.0241, 0.1924, 0.6714], ["O", "2i", 0.0823, 0.5583, 0.666], ["O", "2i", 0.1247, 0.7914, 0.9266], ["O", "2i", 0.1167, 0.5286, 0.1618], ["O", "2i", 0.1988, 0.9452, 0.698], ["O", "2i", 0.2221, 0.189, 0.9398], ["O", "2i", 0.2601, 0.2958, 0.471], ["O", "2i", 0.308, 0.5415, 0.9228], ["O", "2i", 0.3011, 0.048, 0.2625], ["O", "2i", 0.3498, 0.7284, 0.5025], ["O", "2i", 0.4341, 0.3611, 0.2793], ["O", "2i", 0.4567, 0.2581, 0.7746]], "relaxed_in": "r²SCAN+U (U = 1 eV on Cr and 1.4 eV on Ti)", "starting_structure": "a calculated one from the Materials Project"}, "values": {"filled_shells": {"Cr 3d": {"electrons_per_atom": 4.4, "centre_eV": -1.53, "lower_mark_eV": -5.7, "upper_mark_eV": -0.2}, "Ti 3d": {"electrons_per_atom": 2.1, "centre_eV": -3.47, "lower_mark_eV": -8.5, "upper_mark_eV": -0.2}, "P 3p": {"electrons_per_atom": 1.0, "centre_eV": -7.66, "lower_mark_eV": -8.6, "upper_mark_eV": -4.8}, "O 2p": {"electrons_per_atom": 5.0, "centre_eV": -5.39, "lower_mark_eV": -8.8, "upper_mark_eV": -3.1}}, "shares_within_0.3_eV_of_the_valence_band_top_percent": {"Cr 3d": 47, "Ti 3d": 34, "O 2p": 13, "P 3p": 1, "the rest": 5}, "shares_within_0.3_eV_of_the_conduction_band_bottom_percent": {"Ti 3d": 84, "O 2p": 9, "Cr 3d": 2, "P 3p": 2, "the rest": 3}, "shares_of_the_highest_filled_state_percent": {"Cr 3d": 79, "O 2p": 13, "Ti 3d": 1, "P 3p": 1, "the rest": 6}, "shares_of_the_lowest_empty_state_percent": {"Ti 3d": 84, "O 2p": 8, "Cr 3d": 2, "P 3p": 2, "the rest": 4}}, "ground_state": {"method": "r²SCAN+U", "program": "our DFT code", "energy_above_hull_meV_per_atom": 21, "magnetic_order": "antiferromagnetic"}, "notes_on_the_results": {"notes": ["The remaining notes are on the crystal's structure and ground state.", "The electrons with a U may settle in several states, and this is the lowest that a search found in this cell."]}, "run_times": {"this_property": ["Our DFT code, r²SCAN+U single point with density of states (74 atoms, 3×3×3 k-mesh, 245-point k-mesh for the density of states, spin-polarised): 10 min on 16 vCPUs (AMD EPYC)."]}}